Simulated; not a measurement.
{"formula": "La3YS6", "space_group": "R-3", "property": "band gap under pressure", "method": {"name": "r²SCAN+rVV10, from cells of slightly less and more volume with the shape and atoms relaxed, at 0 K", "program": "dft", "known_error": "In our tests of r²SCAN on nine mostly stiff crystals without moments, the gap's dE/d ln V was on average 1.0 eV from the measured one and its dE/dP 7 meV per GPa, though a soft crystal's error per GPa can be many times that."}, "notes": ["The remaining notes are on the crystal's structure and ground state.", "The gap in r²SCAN+rVV10 is typically 20 to 30% too narrow, by our tests."], "caution": "Some of these results are doubtful; see the notes after them.", "values": {"gap_slope_with_pressure_meV_per_GPa": -5.9, "gap_slope_with_log_volume_eV": 0.38, "least_direct_gap_slope_with_log_volume_eV": 0.38, "hydrostatic_bulk_modulus_GPa": 63.3}, "structure": {"cell": {"a": 11.959, "c": 13.935}, "sites": [["La", "18f", 0.0475, 0.2698, 0.2012], ["Y", "3a", 0, 0, 0], ["Y", "3b", 0, 0, 0.5], ["S", "18f", 0.0242, 0.2083, 0.4003], ["S", "18f", 0.0308, 0.1909, 0.8807]], "relaxed_in": "r²SCAN+rVV10", "starting_structure": "a calculated one from the Alexandria database"}, "ground_state": {"method": "r²SCAN+rVV10", "program": "dft", "energy_above_hull_meV_per_atom": 64, "band_gap_eV": 3.08, "magnetic_order": "none"}, "notes_on_the_results": {"notes": ["With 2% less and more volume (steps of 0.02 in ln V), and the shape and atoms relaxed, the pressure changes by +1.31 and −1.22 GPa, which is a bulk modulus of 63.3 GPa. Each 1% of volume changes a by 0.27% and c by 0.47%.", "The r²SCAN+rVV10 gap changes by −9 meV when squeezed and by +6 meV when stretched, so dE/d ln V is 0.38 eV and dE/dP is −5.9 meV per GPa.", "The gap stays direct, so the least direct gap has nearly the same slope.", "A slope of under 1 eV in the volume is within the method's error, so even its sign is unsure."]}, "run_times": {"this_property": ["r²SCAN+rVV10 relaxation in a fixed cell, 7 runs (20 atoms, 81 k-points): from 16 s (2 steps) to 29 s (4 steps) on 16 vCPUs (AMD EPYC), summing to 2.5 min.", "r²SCAN+rVV10 single point with band energies, 3 runs (20 atoms, 3×3×3 k-mesh): from 7 s (bands at 8 k-points) to 15 s (bands at 28 k-points) on 16 vCPUs (AMD EPYC), summing to 36 s.", "Together these used 50 vCPU-minutes."]}}